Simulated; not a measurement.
{"formula": "Sr2Cu(SeO3)3", "space_group": "P-1", "property": "band gap", "method": {"name": "HSE06, without phonons or spin–orbit coupling", "program": "dft", "known_error": "In our tests on nine magnetic oxides of copper, HSE06's gap was always wider than the measured one, by 1.4 eV on average."}, "notes": ["Whether the gap is direct is judged in the zone of the magnetic cell, which is twice as large as the crystal's primitive cell and folds its bands.", "Excitations within a partly filled d shell can absorb light far below this gap.", "The remaining notes are on the crystal's structure and ground state.", "r²SCAN binds monovalent Cu in oxides too weakly against divalent Cu and the metal, by about 0.1 eV for each Cu atom in our test against measurement. So it makes Cu₂O unstable against CuO and Cu, though the real one is stable.", "r²SCAN can choose the wrong magnetic order, or give one to a crystal that really has none."], "values": {"band_gap_eV": 3.75, "gap_type": "direct", "least_direct_gap_eV": 3.75, "sizes_of_the_largest_moments_within_atomic_spheres_μB": {"Cu": 0.76}}, "structure": {"cell": {"a": 7.206, "b": 7.774, "c": 8.646, "alpha": 102.58, "beta": 105.24, "gamma": 96.37}, "sites": [["Sr", "2i", 0.1223, 0.4858, 0.3066], ["Sr", "2i", 0.2594, 0.911, 0.1088], ["Cu", "2i", 0.4122, 0.6588, 0.7511], ["Se", "2i", 0.1328, 0.9183, 0.7031], ["Se", "2i", 0.2741, 0.3677, 0.912], ["Se", "2i", 0.3982, 0.2024, 0.5305], ["O", "2i", 0.0164, 0.1303, 0.183], ["O", "2i", 0.0309, 0.2945, 0.8529], ["O", "2i", 0.1598, 0.7025, 0.6157], ["O", "2i", 0.2717, 0.591, 0.9067], ["O", "2i", 0.3152, 0.399, 0.5597], ["O", "2i", 0.3331, 0.3794, 0.1194], ["O", "2i", 0.3469, 0.9937, 0.8559], ["O", "2i", 0.3764, 0.7525, 0.3337], ["O", "2i", 0.4422, 0.1847, 0.3431]], "relaxed_in": "r²SCAN", "starting_structure": "a calculated one from the Materials Project"}, "ground_state": {"method": "r²SCAN", "program": "dft", "energy_above_hull_meV_per_atom": 3, "band_gap_eV": 1.48, "magnetic_order": "antiferromagnetic"}, "run_times": {"this_property": ["HSE06 single point with band energies (60 atoms, 6 k-points, bands at 3 k-points, spin-polarised): 99 s on 32 vCPUs (AMD EPYC)."]}}